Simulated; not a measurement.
{"formula": "CsLiCdF4", "space_group": "P2_1/m", "property": "band gap", "method": {"name": "HSE06, without phonons or spin–orbit coupling, but for the values that name the coupling", "program": "dft"}, "structure": {"cell": {"a": 5.433, "b": 5.698, "c": 7.469, "beta": 97.23}, "sites": [["Cs", "2e", 0.2296, 0.25, 0.082], ["Li", "2e", 0.3442, 0.25, 0.6698], ["Cd", "2e", 0.8158, 0.25, 0.5382], ["F", "2e", 0.4196, 0.25, 0.4436], ["F", "2e", 0.6499, 0.25, 0.8037], ["F", "4f", 0.1158, 0.0094, 0.6818]], "relaxed_in": "r²SCAN", "starting_structure": "a calculated one from the Alexandria database"}, "values": {"band_gap_eV": 6.56, "gap_type": "direct", "valence_top_at": "Γ", "conduction_bottom_at": "Γ", "least_direct_gap_eV": 6.56, "band_gap_with_spin_orbit_eV": 6.55}, "ground_state": {"method": "r²SCAN", "program": "dft", "energy_above_hull_meV_per_atom": 77, "band_gap_eV": 5.23, "magnetic_order": "none"}, "notes_on_the_results": {"notes": ["The gap with spin–orbit coupling is HSE06's, less the 0.01 eV that the coupling takes from the gap in r²SCAN on this structure."], "on_the_method": {"known_error": "In our tests on 19 halides to which it gave over 6 eV, HSE06 was 2 eV narrower than the measured gap on average."}}, "run_times": {"this_property": ["HSE06 single point with band energies (14 atoms, 24 k-points, bands at 5 k-points): 18 s on 16 vCPUs (Intel Xeon).", "r²SCAN+SOC single point with band energies (14 atoms, 36 k-points, with a search for the band edges over many further k-points): 20 s on 16 vCPUs (Intel Xeon).", "Together these used 10 vCPU-minutes.", "Of these, the runs added for a study of the band edges with spin–orbit coupling (methods run: r²SCAN+SOC) used 5.3 vCPU-minutes.", "A calculation may also rest on runs that weren't added for it."]}}